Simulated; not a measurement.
{"formula": "Al10Si2O19", "space_group": "Pm", "property": "orbital make-up of the electronic states", "method": {"name": "r²SCAN, with Löwdin's projections of the states", "program": "our DFT code", "known_error": "In our tests on 61 crystals, our DFT code and VASP agreed within 0.05 eV on a centre and 1 point on a share nine times in ten, but another choice of orbitals often changes a share by 10 to 60% of itself, and typically moves a centre by 0.1 eV, or by 0.3 for an early metal's d and 0.7 for a metal's p."}, "notes": ["Our DFT code projects the states on free atoms' orbitals, made orthogonal by Löwdin's method, and our own script averages over energy, so counts and shares are approximate.", "A shell's centre is the mean energy of the middle 80% of its filled states, over all its element's atoms, and its marks are the means around their 10% and 90% points. Its count includes its share of the bonds, so a formally empty shell has one too.", "What a shell has below the lowest energy that is counted, as in the 2s bands of N, O and F, is left out, so its count can be short.", "Energies are from the valence-band top, and states are counted down to −12 eV. A shell may have gaps between its marks, so its centre is a mean and needn't be a level. Weight in a distant band can pull a mark far out, and the centre too.", "The shares of the highest filled and the lowest empty state are means over any states that are degenerate with them. Those within 0.3 eV can differ, since a flatter band nearby can outweigh that state.", "The remaining notes are on the crystal's structure and ground state.", "The gap in r²SCAN is typically 20 to 30% too narrow, by our tests."], "caution": "Some of these results are doubtful; see the notes after them.", "structure": {"cell": {"a": 7.392, "b": 2.907, "c": 16.04, "beta": 90.09}, "sites": [["Al", "1a", 0, 0, 0], ["Al", "1a", 0.0256, 0, 0.2399], ["Al", "1a", 0.0871, 0, 0.5488], ["Al", "1a", 0.5062, 0, 0.5267], ["Al", "1a", 0.5989, 0, 0.9764], ["Al", "1a", 0.897, 0, 0.8201], ["Al", "1b", 0.2395, 0.5, 0.3914], ["Al", "1b", 0.2623, 0.5, 0.8842], ["Al", "1b", 0.7388, 0.5, 0.1352], ["Al", "1b", 0.7685, 0.5, 0.6535], ["Si", "1a", 0.3919, 0, 0.6997], ["Si", "1a", 0.4129, 0, 0.2333], ["O", "1a", 0.1238, 0, 0.3416], ["O", "1a", 0.1278, 0, 0.8415], ["O", "1a", 0.229, 0, 0.1821], ["O", "1a", 0.3072, 0, 0.6049], ["O", "1a", 0.3785, 0, 0.4377], ["O", "1a", 0.4217, 0, 0.9029], ["O", "1a", 0.5979, 0, 0.1801], ["O", "1a", 0.6063, 0, 0.6854], ["O", "1a", 0.8134, 0, 0.9234], ["O", "1a", 0.8714, 0, 0.0901], ["O", "1a", 0.912, 0, 0.6215], ["O", "1b", 0.0923, 0.5, 0.4908], ["O", "1b", 0.1272, 0.5, 0.9827], ["O", "1b", 0.3403, 0.5, 0.7435], ["O", "1b", 0.4198, 0.5, 0.2897], ["O", "1b", 0.5917, 0.5, 0.0359], ["O", "1b", 0.6265, 0.5, 0.5494], ["O", "1b", 0.8432, 0.5, 0.765], ["O", "1b", 0.8971, 0.5, 0.2271]], "relaxed_in": "r²SCAN", "starting_structure": "a calculated one from the Materials Project"}, "values": {"filled_shells": {"Al 3p": {"electrons_per_atom": 0.7, "centre_eV": -4.12, "lower_mark_eV": -6.1, "upper_mark_eV": -2.1}, "Si 3p": {"electrons_per_atom": 0.9, "centre_eV": -5.77, "lower_mark_eV": -7.9, "upper_mark_eV": -2.7}, "O 2p": {"electrons_per_atom": 5.2, "centre_eV": -3.26, "lower_mark_eV": -6.3, "upper_mark_eV": -1.0}}, "shares_within_0.3_eV_of_the_valence_band_top_percent": {"O 2p": 96, "Al 3p": 1, "Si 3p": 1, "the rest": 2}, "shares_within_0.3_eV_of_the_conduction_band_bottom_percent": {"Si 3p": 13, "Al 3p": 8, "O 2p": 6, "the rest": 72}, "shares_of_the_highest_filled_state_percent": {"O 2p": 96, "Si 3p": 2, "Al 3p": 1, "the rest": 2}, "shares_of_the_lowest_empty_state_percent": {"Si 3p": 11, "O 2p": 4, "Al 3p": 4, "the rest": 81}}, "ground_state": {"method": "r²SCAN", "program": "our DFT code", "energy_above_hull_meV_per_atom": 88, "magnetic_order": "none"}, "notes_on_the_results": {"notes": ["The rest of the states lies in shells that aren't named, such as most elements' outer s, or in no orbital, as between the atoms. At the conduction-band bottom it is so large that the named shells are a poor description.", "The remaining notes are on the crystal's structure and ground state.", "Another structure of this formula, one from the Materials Project in space group Pm too but with its atoms arranged differently, lies 13 meV per atom below the crystal."]}, "run_times": {"this_property": ["Our DFT code, r²SCAN single point with density of states (31 atoms, 108 k-points, 608-point k-mesh for the density of states): 1.8 min on 16 vCPUs (AMD EPYC)."]}}